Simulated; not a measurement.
{"series": "GaN with n La on cation sites, in a cell of 48 formula units, as a film at +2% strain", "what_changes": "the number n", "about": "These values are gathered from the members' own records, and the series may have further members that aren't given here. A pair of members is compared in the methods that have both. The methods disagree on it if two put it in opposite orders, each by more than any stated margin, and it's otherwise too close to tell if one is within that margin. Signs are counted likewise. A percentage is null where the mean size is within the margin. Agreement between methods doesn't show that they're right.", "quantities": [{"quantity": "the wurtzite phase's gap, in eV", "methods_and_checks": ["DFT, from structures that the learned potential PET-MAD proposed. Each semilocal functional has its own relaxations, and any other method is a single point on those of r²SCAN+rVV10. A film is a bulk cell, strained from its own composition's stress-free wurtzite phase. The gap counts a defect's level. The nearest checks against measurements follow. The HSE06 gap, against AlScN, AlBN, AlYN and ZnMgO films: 12% off on 13 values (mark 10%); the changes are 39% off; 7 of 8 go the right way. This missed our marks."], "members": [{"member": "n = 0 (Ga48N48)", "r²SCAN+rVV10": 2.12, "r²SCAN": 2.11, "PBEsol": 1.66, "LDA": 1.9, "HSE06": 3.0, "G₀W₀@r²SCAN": 3.29}, {"member": "n = 4 (Ga44La4N48)", "r²SCAN+rVV10": 1.79, "r²SCAN": 1.79, "PBEsol": 1.36, "LDA": 1.54, "HSE06": 2.69}, {"member": "n = 8 (Ga40La8N48)", "r²SCAN+rVV10": 1.6, "r²SCAN": 1.61, "PBEsol": 1.2, "LDA": 1.33, "HSE06": 2.47}, {"member": "n = 16 (Ga32La16N48)", "r²SCAN+rVV10": 1.47, "r²SCAN": 1.47, "PBEsol": 1.09, "LDA": 1.18, "HSE06": 2.25}], "agreement": {"margin": 0.03, "all methods": {"on_each_member's_sign": {"agree": 4, "disagree": 0}, "on_each_pair's_order": {"agree": 6, "disagree": 0}}, "r²SCAN against r²SCAN+rVV10": {"on_each_member's_sign": {"agree": 4, "disagree": 0}, "on_each_pair's_order": {"agree": 6, "disagree": 0}, "mean_difference": 0.0, "mean_absolute_difference_as_percent_of_the_mean_size": 0.3, "mean_absolute_difference_in_changes_between_members_as_percent_of_their_mean_size": 2.8}, "PBEsol against r²SCAN+rVV10": {"on_each_member's_sign": {"agree": 4, "disagree": 0}, "on_each_pair's_order": {"agree": 6, "disagree": 0}, "mean_difference": -0.418, "mean_absolute_difference_as_percent_of_the_mean_size": 23.9, "mean_absolute_difference_in_changes_between_members_as_percent_of_their_mean_size": 12.6}, "LDA against r²SCAN+rVV10": {"on_each_member's_sign": {"agree": 4, "disagree": 0}, "on_each_pair's_order": {"agree": 6, "disagree": 0}, "mean_difference": -0.258, "mean_absolute_difference_as_percent_of_the_mean_size": 14.8, "mean_absolute_difference_in_changes_between_members_as_percent_of_their_mean_size": 10.7}, "HSE06 against r²SCAN+rVV10": {"on_each_member's_sign": {"agree": 4, "disagree": 0}, "on_each_pair's_order": {"agree": 6, "disagree": 0}, "mean_difference": 0.857, "mean_absolute_difference_as_percent_of_the_mean_size": 49.1, "mean_absolute_difference_in_changes_between_members_as_percent_of_their_mean_size": 17.3}}}, {"quantity": "the barrier to uniform reversal by the layered hexagonal structure, in meV per formula unit", "methods_and_checks": ["DFT, from structures that the learned potential PET-MAD proposed. Each semilocal functional has its own relaxations, and any other method is a single point on those of r²SCAN+rVV10. A film is a bulk cell, strained from its own composition's stress-free wurtzite phase. A barrier is its top over the starting state, so it leaves out the larger climb from any lower structure on the way. Barriers have no measured values. The nearest checks against measurements follow, for r²SCAN+rVV10. The steepest slope of a uniform reversal's energy against its polarisation, in stress-free cells, against alloy films' coercive fields: 4.0 times as large on 9 values (mark 50%). This missed our marks. In clamped AlScN it's 6 times. Films switch by nuclei and moving walls. That slope's relative changes, against those of coercive fields: the changes are 39% off; 12 of 14 go the right way. This met our marks."], "members": [{"member": "n = 0 (Ga48N48)", "r²SCAN+rVV10": 486.6, "r²SCAN": 486.4, "PBEsol": 464.2, "LDA": 485.2, "HSE06": 491.6, "RPA@r²SCAN": 494.3}, {"member": "n = 4 (Ga44La4N48)", "r²SCAN+rVV10": 431.5, "r²SCAN": 427.8, "PBEsol": 405.9, "LDA": 426.2, "HSE06": 433.7}, {"member": "n = 8 (Ga40La8N48)", "r²SCAN+rVV10": 392.7, "r²SCAN": 385.9, "PBEsol": 367.1, "LDA": 387.0, "HSE06": 393.7}, {"member": "n = 16 (Ga32La16N48)", "note": "No value, as the reversed state had 1 of its 24 columns turn back."}], "agreement": {"margin": 2.0, "all methods": {"on_each_member's_sign": {"agree": 3, "disagree": 0}, "on_each_pair's_order": {"agree": 3, "disagree": 0}}, "r²SCAN against r²SCAN+rVV10": {"on_each_member's_sign": {"agree": 3, "disagree": 0}, "on_each_pair's_order": {"agree": 3, "disagree": 0}, "mean_difference": -3.57, "mean_absolute_difference_as_percent_of_the_mean_size": 0.8, "mean_absolute_difference_in_changes_between_members_as_percent_of_their_mean_size": 7.0}, "PBEsol against r²SCAN+rVV10": {"on_each_member's_sign": {"agree": 3, "disagree": 0}, "on_each_pair's_order": {"agree": 3, "disagree": 0}, "mean_difference": -24.5, "mean_absolute_difference_as_percent_of_the_mean_size": 5.6, "mean_absolute_difference_in_changes_between_members_as_percent_of_their_mean_size": 3.4}, "LDA against r²SCAN+rVV10": {"on_each_member's_sign": {"agree": 3, "disagree": 0}, "on_each_pair's_order": {"agree": 3, "disagree": 0}, "mean_difference": -4.13, "mean_absolute_difference_as_percent_of_the_mean_size": 0.9, "mean_absolute_difference_in_changes_between_members_as_percent_of_their_mean_size": 4.6}, "HSE06 against r²SCAN+rVV10": {"on_each_member's_sign": {"agree": 3, "disagree": 0}, "on_each_pair's_order": {"agree": 3, "disagree": 0}, "mean_difference": 2.73, "mean_absolute_difference_as_percent_of_the_mean_size": 0.6, "mean_absolute_difference_in_changes_between_members_as_percent_of_their_mean_size": 4.3}}}, {"quantity": "the barrier on the lowest free path found, in meV per formula unit", "methods_and_checks": ["DFT, from structures that the learned potential PET-MAD proposed. Each semilocal functional has its own relaxations, and any other method is a single point on those of r²SCAN+rVV10. A film is a bulk cell, strained from its own composition's stress-free wurtzite phase. A barrier is its top over the starting state, so it leaves out the larger climb from any lower structure on the way. On a free path the rows of atoms needn't reverse in step, so its barrier depends on the cell's size. The main method is r²SCAN+rVV10. The other methods have only the saddle that is highest in the main one. Barriers have no measured values. The nearest checks against measurements follow, for r²SCAN+rVV10. The steepest slope of a uniform reversal's energy against its polarisation, in stress-free cells, against alloy films' coercive fields: 4.0 times as large on 9 values (mark 50%). This missed our marks. In clamped AlScN it's 6 times. Films switch by nuclei and moving walls. That slope's relative changes, against those of coercive fields: the changes are 39% off; 12 of 14 go the right way. This met our marks."], "members": [{"member": "n = 0 (Ga48N48)", "r²SCAN+rVV10": 114.9, "r²SCAN": 109.5, "PBEsol": 107.8, "LDA": 115.0, "HSE06": 108.0}, {"member": "n = 4 (Ga44La4N48)", "r²SCAN+rVV10": 81.8, "r²SCAN": 77.1, "PBEsol": 76.8, "LDA": 81.8, "HSE06": 75.9}, {"member": "n = 8 (Ga40La8N48)", "r²SCAN+rVV10": 63.3, "r²SCAN": 56.9, "PBEsol": 60.4, "LDA": 65.1, "HSE06": 55.6}, {"member": "n = 16 (Ga32La16N48)", "note": "No value, for a reason that its own record gives."}], "agreement": {"margin": 2.0, "all methods": {"on_each_member's_sign": {"agree": 3, "disagree": 0}, "on_each_pair's_order": {"agree": 3, "disagree": 0}}, "r²SCAN against r²SCAN+rVV10": {"on_each_member's_sign": {"agree": 3, "disagree": 0}, "on_each_pair's_order": {"agree": 3, "disagree": 0}, "mean_difference": -5.5, "mean_absolute_difference_as_percent_of_the_mean_size": 6.3, "mean_absolute_difference_in_changes_between_members_as_percent_of_their_mean_size": 3.3}, "PBEsol against r²SCAN+rVV10": {"on_each_member's_sign": {"agree": 3, "disagree": 0}, "on_each_pair's_order": {"agree": 3, "disagree": 0}, "mean_difference": -5.0, "mean_absolute_difference_as_percent_of_the_mean_size": 5.8, "mean_absolute_difference_in_changes_between_members_as_percent_of_their_mean_size": 8.1}, "LDA against r²SCAN+rVV10": {"on_each_member's_sign": {"agree": 3, "disagree": 0}, "on_each_pair's_order": {"agree": 3, "disagree": 0}, "mean_difference": 0.633, "mean_absolute_difference_as_percent_of_the_mean_size": 0.7, "mean_absolute_difference_in_changes_between_members_as_percent_of_their_mean_size": 3.5}, "HSE06 against r²SCAN+rVV10": {"on_each_member's_sign": {"agree": 3, "disagree": 0}, "on_each_pair's_order": {"agree": 3, "disagree": 0}, "mean_difference": -6.83, "mean_absolute_difference_as_percent_of_the_mean_size": 7.9, "mean_absolute_difference_in_changes_between_members_as_percent_of_their_mean_size": 3.5}}}, {"quantity": "the polarisation that reverses by the layered hexagonal structure, in μC/cm²", "methods_and_checks": ["DFT, from structures that the learned potential PET-MAD proposed. Each semilocal functional has its own relaxations, and any other method is a single point on those of r²SCAN+rVV10. A film is a bulk cell, strained from its own composition's stress-free wurtzite phase. The nearest checks against measurements follow, for r²SCAN+rVV10. The polarisation, against the remanent one of AlScN, AlBN, AlYN, AlGdN, GaScN and ZnMgO films: 7% off on 15 values (mark 10%); the changes are 37% off; 6 of 6 go the right way. This met our marks."], "members": [{"member": "n = 0 (Ga48N48)", "r²SCAN+rVV10": 126.8, "r²SCAN": 126.2, "PBEsol": 126.3, "LDA": 128.9}, {"member": "n = 4 (Ga44La4N48)", "r²SCAN+rVV10": 118.7, "r²SCAN": 118.4, "PBEsol": 118.2, "LDA": 120.5}, {"member": "n = 8 (Ga40La8N48)", "r²SCAN+rVV10": 112.5, "r²SCAN": 112.0, "PBEsol": 111.6, "LDA": 113.8}, {"member": "n = 16 (Ga32La16N48)", "note": "No value, as the reversed state had 1 of its 24 columns turn back."}], "agreement": {"margin": 0.3, "all methods": {"on_each_member's_sign": {"agree": 3, "disagree": 0}, "on_each_pair's_order": {"agree": 3, "disagree": 0}}, "r²SCAN against r²SCAN+rVV10": {"on_each_member's_sign": {"agree": 3, "disagree": 0}, "on_each_pair's_order": {"agree": 3, "disagree": 0}, "mean_difference": -0.467, "mean_absolute_difference_as_percent_of_the_mean_size": 0.4, "mean_absolute_difference_in_changes_between_members_as_percent_of_their_mean_size": 2.1}, "PBEsol against r²SCAN+rVV10": {"on_each_member's_sign": {"agree": 3, "disagree": 0}, "on_each_pair's_order": {"agree": 3, "disagree": 0}, "mean_difference": -0.633, "mean_absolute_difference_as_percent_of_the_mean_size": 0.5, "mean_absolute_difference_in_changes_between_members_as_percent_of_their_mean_size": 2.8}, "LDA against r²SCAN+rVV10": {"on_each_member's_sign": {"agree": 3, "disagree": 0}, "on_each_pair's_order": {"agree": 3, "disagree": 0}, "mean_difference": 1.73, "mean_absolute_difference_as_percent_of_the_mean_size": 1.5, "mean_absolute_difference_in_changes_between_members_as_percent_of_their_mean_size": 5.6}}}]}